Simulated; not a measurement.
{"formula": "NiCu2Al2", "space_group": "C2/c", "property": "Bader charges", "method": {"name": "r²SCAN, with Bader's analysis of the density", "program": "our DFT code", "known_error": "In our tests on over 100 crystals, our DFT code's and VASP's mean charges of an element differed by 0.01 e in the median, and by about 0.3 e at most, in perchlorates, where our DFT code's match a calculation with all the electrons."}, "notes": ["A Bader charge is not an oxidation state: in a salt it's usually smaller, and in an alloy it also counts how the atoms share the space.", "Our own script averages the atoms' charges, and gives any maximum of the density on a bond between two like atoms of a non-metal or metalloid to those atoms.", "Electrons between the atoms, as in an electride, count as an atom's unless the density has a maximum there."], "values": {"mean_charges_e": {"Ni": -1.48, "Cu": -0.82, "Al": 1.56}, "mean_basin_volumes_Å3": {"Ni": 16.9, "Cu": 14.7, "Al": 7.4}}, "structure": {"cell": {"a": 8.542, "b": 4.631, "c": 6.789, "beta": 114.76}, "sites": [["Ni", "4e", 0, 0.1615, 0.25], ["Cu", "8f", 0.1018, 0.3487, 0.9517], ["Al", "8f", 0.188, 0.1437, 0.6418]], "relaxed_in": "r²SCAN", "starting_structure": "a calculated one from the Alexandria database"}, "ground_state": {"method": "r²SCAN", "program": "our DFT code", "energy_above_hull_meV_per_atom": 76, "magnetic_order": "none"}, "run_times": {"this_property": ["Our DFT code, r²SCAN single point with Bader charges (10 atoms, 847 k-points): 19 s on 16 vCPUs (AMD EPYC)."]}}